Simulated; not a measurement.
{"formula": "Co12Ni17", "space_group": "I-43m", "property": "electric field gradients and quadrupole couplings", "method": {"name": "r²SCAN", "program": "our DFT code", "known_error": "In our tests on 74 crystals, none a known magnet or with a U, 83 quadrupole couplings lay typically 10% from the measured ones, but small ones can be far off, and in four salts with nearly degenerate d orbitals Fe's Mössbauer splittings were mostly 1.6 to 3 times too large."}, "notes": ["The gradients are for atoms at rest. Vzz is the tensor's principal value of largest size. A coupling is the size of eQVzz/h, for the isotope's tabulated quadrupole moment Q (Stone, IAEA, INDC(NDS)-0833, 2021). A site's number counts its element's sites in the structure's order.", "The gradients are those of the magnetic state, whose order, uneven filling of the orbitals or slight distortion can give a site a gradient or an asymmetry that the structure's symmetry forbids. Where it makes a site's atoms differ, the largest is given. An NQR line leaves out the hyperfine field of that order, which would split it.", "The remaining notes are on the crystal's structure and ground state.", "r²SCAN puts the magnetic metals Cr, Fe and Co too low in energy beside many of their compounds, so one that has been made can seem unstable, most of all where that element is among its competing phases.", "r²SCAN can give a metal moments that are too large, or that the real one lacks, and can choose the wrong order."], "caution": "Some of these results are doubtful; see the notes after them.", "structure": {"cell": {"a": 8.555}, "sites": [["Co", "24g", 0.0917, 0.0917, 0.7189], ["Ni", "2a", 0, 0, 0], ["Ni", "8c", 0.1756, 0.1756, 0.1756], ["Ni", "24g", 0.1421, 0.1421, 0.46]], "relaxed_in": "r²SCAN", "starting_structure": "a calculated one from the Open Quantum Materials Database"}, "values": {"sites": {"Co": {"Vzz_1e21_V_per_m2": -2.59, "asymmetry": 0.32, "Vzz_axis": "at 49° to its shortest bond (to Co)", "isotope": "59Co", "quadrupole_coupling_size_MHz": 26.4, "highest_NQR_line_MHz": 5.59}, "Ni1": {"Vzz_1e21_V_per_m2": 0.0}, "Ni2": {"Vzz_1e21_V_per_m2": -0.14, "asymmetry": 0.0, "isotope": "61Ni", "quadrupole_coupling_size_MHz": 0.563, "highest_NQR_line_MHz": 0.282}, "Ni3": {"Vzz_1e21_V_per_m2": 2.07, "asymmetry": 0.61, "isotope": "61Ni", "quadrupole_coupling_size_MHz": 8.1, "highest_NQR_line_MHz": 4.29}}}, "ground_state": {"method": "r²SCAN", "program": "our DFT code", "energy_above_hull_meV_per_atom": 82, "magnetic_order": "ferromagnetic"}, "notes_on_the_results": {"notes": ["By Löwdin's projections, Co's d orbitals hold 7.73 electrons, and dxy + dx²−y² − (dxz + dyz)/2 − dz² is −0.08, with z along the axis of Vzz. These counts move charge from anions to cations, so they compare only between sites with like neighbours, and to about 0.03 electron. A positive imbalance makes Vzz more positive, but uneven p orbitals, which aren't counted, often outweigh it.", "The gradient at Ni2 and Ni3 is less sure than the known error says. In our repeats of gradients over 0.3 × 10²¹ V/m² that passed our other checks, our DFT code's and VASP's sizes differed by over a quarter at 17 of 48 sites of Ni and 12 of 44 of Ir, against 4% of all others.", "At Ni2 and Ni3, a coarser mesh of k-points may change the gradient by up to a quarter, or by 0.04 × 10²¹ V/m² where it is small."]}, "run_times": {"this_property": ["Our DFT code, r²SCAN single point with electric field gradients, 2 runs (29 atoms, spin-polarised): 2.4 min (6×6×6 k-mesh) and 4.0 min (7×7×7 k-mesh) on 16 vCPUs (Intel Xeon).", "Our DFT code, r²SCAN single point (29 atoms, 7×7×7 k-mesh, spin-polarised): 3.9 min on 16 vCPUs (Intel Xeon).", "Together these used 2.7 vCPU-hours."]}}